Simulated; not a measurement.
{"material": "I4/mmm Pt₂Si(100) on P6₃/mmc CuS(0001)", "family": "joints between two conductors", "design": {"substrate": "CuS", "film": "Pt2Si", "fit": 1}, "method": "One abrupt interface between two stoichiometric slabs in vacuum, at 0 K, with the film strained to the substrate. Indices are on the axes of each space group's standard setting. Each crystal was relaxed beforehand in r²SCAN+rVV10 in VASP. The learned potential PET-MAD ranked its faces and endings, and with D3 chose the arrangement, and but for magnetic metals and some other magnets set the film's thinning and inner displacements and each slab's far face, which DFT holds as they are. r²SCAN+rVV10 in our DFT code (PAW, 480 eV, dipole correction) relaxed up to 6 Å on each side of the interface, and the same atoms of each slab alone, for up to three pairs of endings. The values are those of the pair whose joined cell has the lowest energy in that DFT, once their unlike far faces are allowed for. The joined cells have the same atoms, and what one far face costs more than another is taken from single points of the same method, on slabs as wide as one repeat of the ending, which have those far faces, as the potential relaxed them, under the same top.", "check_against_measurements": {"summary": "The works were compared with published values for 30 pairs. The 6 pairs of solid elements, whose values rest on estimated surface energies, were 0.27 J/m² off (root mean square), but the 24 of a metal on a carbide, nitride or boride, mostly measured as liquid drops and then raised by 28% (the median by which the solid metals' calculated surface energies exceed their liquids' measured surface tensions), were 1.3 J/m² too high on average, and their differences hardly beat predicting none (1.15 against 1.26 J/m²). The work functions of 41 faces, nearly all of elements, were 0.31 eV off, and 0.11 eV too low on average. Works between other compounds, and the distance, are unchecked. About a fifth of the library was added after this comparison: most of its magnets, ordered alloys and semimetals, every crystal of over 24 atoms, and those with Pr, Nd or a noble gas.", "properties": {"work of separation": {"bar": "missed, with an error in a change of 1.18 J/m², against a bar of 0.45 and 1.44 for predicting no change", "least_change_taken_as_resolved": "1.45 J/m²"}, "contact potential": {"bar": "missed, with an error in a change of 0.41 eV, against a bar of 0.30 and 0.82 for predicting no change", "least_change_taken_as_resolved": "0.45 eV"}}}, "warnings": ["Nothing tests how far the two crystals would react in time, or whether this interface could be grown. Other faces, endings or oxygen contents can give very different values."], "caution": "Some of these results are doubtful; see the notes after them.", "substrate": {"formula": "CuS", "space_group": "P6_3/mmc", "lattice_lengths_A": [3.755, 3.755, 16.253], "face": "(0001)", "cells_in_the_ending": 1, "outer_planes_before_relaxing": "CuS, Cu at 2.3 Å", "on_the_relaxed_bare_face": "each element's outermost atom lies at a depth of 0.0 Å for S and 0.0 Å for Cu", "bare_work_function_eV": 5.64}, "film": {"formula": "Pt2Si", "space_group": "I4/mmm", "lattice_lengths_A": [3.938, 3.938, 5.954], "face": "(100)", "cells_in_the_ending": 1, "outer_planes_before_relaxing": "Pt₂Si, Pt₂Si at 2.0 Å", "on_the_relaxed_bare_face": "each element's outermost atom lies at a depth of 0.0 Å for Si and 0.1 Å for Pt", "note": "The lattice lengths are the unstrained crystal's, and the bare levels the strained film's.", "bare_work_function_eV": 5.27}, "fit": "5 cells of Pt₂Si(100) on 10 of CuS(0001), with [021] along [5-4-10], in 122.1 Å² and 210 atoms; the film is strained by +3.7% and +0.4% in the plane and −2.4% along its normal", "values": {"work_of_separation_J_per_m2": 1.33, "shortest_distance_across_A": 2.37, "contact_potential_eV": -0.37}, "standard_errors": {}, "definitions": {"work_of_separation_J_per_m2": "The energy to part the interface into two relaxed slabs, with the film still strained.", "shortest_distance_across_A": "The shortest distance between an atom of the substrate and one of the film.", "contact_potential_eV": "The film's work function less the substrate's, on the bare faces that join."}, "search": ["the learned potential PET-MAD, with D3's dispersion, relaxed 32 placings of 2 pairs of endings, and has a work of separation of 1.54 J/m² for this one", "CuS ends, before relaxing and in one cell of its face, in CuS, Cu at 2.3 Å", "Pt₂Si ends, before relaxing and in one cell of its face, in Pt₂Si, Pt₂Si at 2.0 Å"], "other_endings": ["in the same DFT with CuS ending in Cu, S at 0.7 Å, S at 2.8 Å, which ranks 0.30 J/m² behind: contact potential +1.51 eV and work of separation 1.62 J/m², with a bare work function of 3.76 eV for CuS and Si–Cu nearest across (its joined cell's furthest atom, of S, moved 0.37 Å)"], "bonding": "shortest distance across 2.37 Å (Si–Cu, the film's atom first); contacts within 1.17 times their covalent radii and 0.7 Å of both atoms' shortest: Si–Cu 2.5 per nm² at 2.37–2.46 Å, Si–S 0.8 per nm² at 2.39 Å, Pt–S 4.1 per nm² at 2.46–2.67 Å, Pt–Cu 15.6 per nm² at 2.56–3.01 Å", "structure": {"cell_A": [[-1.877, 9.756, 0.0], [-11.265, -6.504, 0.0], [0.0, 0.0, 40.32]], "symbols": "Cu S S Cu Cu S Cu S S Cu Cu S Cu S S Cu Cu S Cu S S Cu Cu S Cu S S Cu Cu S Cu S S Cu Cu S Cu S S Cu Cu S Cu S S Cu Cu S Cu S S Cu Cu S Cu S S Cu Cu S Cu S S Cu Cu S Cu S S Cu Cu S Cu S S Cu Cu S Cu S S Cu Cu S Cu S S Cu Cu S Cu S S Cu Cu S Cu S S Cu Cu S Cu S S Cu Cu S Cu S S Cu Cu S Cu S S Cu Cu S Pt Pt Si Pt Pt Si Pt Pt Si Pt Pt Si Pt Pt Si Pt Pt Si Pt Pt Si Pt Pt Si Pt Pt Si Pt Pt Si Pt Pt Si Pt Pt Si Pt Pt Si Pt Pt Si Pt Pt Si Pt Pt Si Pt Pt Si Pt Pt Si Pt Pt Si Pt Pt Si Pt Pt Si Pt Pt Si Pt Pt Si Pt Pt Si Pt Pt Si Pt Pt Si Pt Pt Si Pt Pt Si Pt Pt Si Pt Pt Si", "substrate_atoms": 120, "positions_from_the_learned_potential_A": [[-9.41, -1.1, 7.44], [-9.41, -3.27, 7.64], [-9.41, -3.25, 9.83], [-7.53, -2.17, 10.51], [-9.39, -1.08, 12.82], [-7.51, -2.17, 12.82], [-7.51, -2.17, 15.14], [-9.39, -3.25, 15.84], [-9.38, -3.27, 17.94], [-9.34, -1.12, 18.67], [-7.53, -2.06, 20.81], [-9.39, -0.87, 20.97], [-11.29, 2.16, 7.44], [-11.29, -0.01, 7.64], [-11.29, 0.0, 9.83], [-9.41, 1.08, 10.51], [-11.26, 2.17, 12.82], [-9.39, 1.08, 12.82], [-9.39, 1.08, 15.14], [-11.26, -0.0, 15.84], [-11.24, -0.03, 17.95], [-11.27, 2.14, 18.58], [-9.43, 1.37, 21.42], [-11.37, 2.3, 20.82], [-5.66, -1.1, 7.44], [-5.66, -3.27, 7.64], [-5.66, -3.25, 9.83], [-3.78, -2.17, 10.51], [-5.63, -1.08, 12.82], [-3.76, -2.17, 12.82], [-3.76, -2.17, 15.14], [-5.63, -3.25, 15.84], [-7.53, 6.48, 17.93], [-5.66, -1.11, 18.54], [-5.64, 7.58, 20.86], [-5.58, -0.91, 20.87], [-7.54, 2.16, 7.44], [-7.53, -0.01, 7.64], [-7.53, 0.0, 9.83], [-5.66, 1.08, 10.51], [-7.51, 2.17, 12.82], [-5.63, 1.08, 12.82], [-5.63, 1.08, 15.14], [-7.51, 0.0, 15.84], [-7.52, 0.03, 17.95], [-7.52, 2.19, 18.67], [-5.51, 1.33, 20.98], [-7.47, 2.33, 20.93], [-7.54, -4.35, 7.44], [-9.41, 3.24, 7.64], [-9.41, 3.25, 9.83], [-7.53, 4.34, 10.51], [-9.39, 5.42, 12.82], [-7.51, 4.34, 12.82], [-7.51, 4.34, 15.14], [-9.39, 3.25, 15.84], [-9.4, 3.24, 17.94], [-9.4, 5.39, 18.64], [-7.52, 4.42, 21.74], [-7.39, -4.24, 20.85], [-3.78, 2.16, 7.44], [-3.78, -0.01, 7.64], [-3.78, 0.0, 9.83], [-1.9, 1.08, 10.51], [-3.76, 2.17, 12.82], [-1.88, 1.08, 12.82], [-1.88, 1.08, 15.14], [-3.76, 0.0, 15.84], [-3.78, 0.01, 17.95], [-3.8, 2.18, 18.6], [-1.61, 1.28, 21.11], [-3.56, 2.33, 20.9], [-5.66, 5.41, 7.44], [-5.66, 3.24, 7.64], [-5.66, 3.25, 9.83], [-3.78, 4.34, 10.51], [-5.63, 5.42, 12.82], [-3.76, 4.34, 12.82], [-3.76, 4.34, 15.14], [-5.63, 3.25, 15.84], [-5.66, 3.27, 17.94], [-5.64, 5.44, 18.58], [-3.64, 4.58, 21.15], [-5.69, 5.4, 20.85], [-11.29, -4.35, 7.44], [-0.02, -0.01, 7.64], [-0.02, 0.0, 9.83], [-9.41, -5.42, 10.51], [-11.26, -4.34, 12.82], [-9.39, -5.42, 12.82], [-9.39, -5.42, 15.14], [0.0, 0.0, 15.84], [-1.9, 9.73, 17.95], [-11.26, -4.35, 18.59], [-11.03, 4.4, 21.55], [-10.99, -4.13, 20.86], [-1.9, 5.41, 7.44], [-1.9, 3.24, 7.64], [-1.9, 3.25, 9.83], [-11.29, -2.17, 10.51], [-1.88, 5.42, 12.82], [-11.26, -2.17, 12.82], [-11.26, -2.17, 15.14], [-1.88, 3.25, 15.84], [-1.88, 3.23, 17.95], [-1.87, 5.4, 18.6], [-11.24, -2.0, 21.6], [-1.74, 5.7, 20.87], [-1.9, -1.1, 7.44], [-3.78, 6.49, 7.64], [-3.78, 6.5, 9.83], [-1.9, 7.59, 10.51], [-3.76, 8.67, 12.82], [-1.88, 7.59, 12.82], [-1.88, 7.59, 15.14], [-3.76, 6.5, 15.84], [-3.74, 6.5, 17.95], [-1.92, -1.1, 18.62], [-1.92, 7.85, 21.76], [-1.91, -0.93, 20.92], [-9.85, -0.38, 32.83], [-11.71, -2.45, 32.83], [-9.28, -2.71, 32.88], [-10.35, -3.89, 30.96], [-8.21, -1.54, 30.96], [-8.72, 0.86, 31.1], [-9.76, -0.28, 29.08], [-11.81, -2.55, 29.08], [-9.28, -2.71, 29.08], [-10.31, -3.86, 27.17], [-8.21, -1.53, 27.18], [-8.7, 0.92, 27.14], [-9.81, -0.32, 25.35], [-11.76, -2.5, 25.34], [-9.25, -2.68, 25.21], [-10.38, -3.86, 23.38], [-8.42, -1.5, 23.22], [-8.68, 0.91, 23.67], [-2.72, 1.57, 32.83], [-4.58, -0.5, 32.83], [-2.15, -0.76, 32.88], [-5.09, 7.82, 30.96], [-1.08, 0.41, 30.96], [-1.58, 2.82, 31.1], [-2.62, 1.67, 29.08], [-4.68, -0.6, 29.08], [-2.15, -0.76, 29.08], [-5.1, 7.81, 27.15], [-1.12, 0.36, 27.18], [-1.59, 2.77, 27.16], [-2.75, 1.53, 25.31], [-4.69, -0.71, 25.11], [-2.21, -0.83, 25.2], [-4.26, 7.84, 23.1], [-0.94, 0.49, 23.49], [-1.62, 2.82, 23.61], [-6.85, -2.98, 32.83], [-10.59, 4.7, 32.83], [-8.16, 4.44, 32.88], [-9.23, 3.26, 30.96], [-7.09, 5.62, 30.96], [-5.71, -1.74, 31.1], [-6.76, -2.88, 29.08], [-10.68, 4.6, 29.08], [-8.16, 4.44, 29.08], [-9.18, 3.34, 27.18], [-7.16, 5.55, 27.07], [-5.71, -1.74, 27.15], [-6.78, -2.74, 25.17], [-10.5, 4.76, 25.3], [-7.98, 4.66, 24.84], [-9.3, 3.25, 23.37], [-6.64, 6.23, 23.5], [-6.0, -1.58, 23.05], [-12.86, 2.23, 32.83], [-3.45, 6.66, 32.83], [-12.29, -0.11, 32.88], [-2.09, 5.22, 30.96], [-11.22, 1.06, 30.96], [-11.72, 3.47, 31.1], [-12.76, 2.32, 29.08], [-3.55, 6.55, 29.08], [-12.29, -0.11, 29.08], [-2.09, 5.19, 27.22], [-11.2, 1.08, 27.21], [-11.7, 3.49, 27.13], [-12.86, 2.2, 25.37], [-3.5, 6.48, 25.31], [-12.29, -0.13, 25.29], [-1.9, 5.24, 23.28], [-11.2, 1.07, 23.44], [-11.7, 3.47, 23.69], [-5.72, 4.18, 32.83], [-7.58, 2.1, 32.83], [-5.15, 1.84, 32.88], [-6.22, 0.66, 30.96], [-4.08, 3.01, 30.96], [-4.59, 5.42, 31.1], [-5.63, 4.28, 29.08], [-7.68, 2.0, 29.08], [-5.15, 1.84, 29.08], [-6.17, 0.7, 27.13], [-4.13, 2.95, 27.17], [-4.61, 5.39, 27.19], [-5.53, 4.29, 25.18], [-7.57, 2.24, 25.31], [-5.14, 1.83, 25.17], [-6.28, 0.75, 23.38], [-4.03, 2.93, 23.25], [-4.37, 5.38, 23.33]], "relaxed_positions_A": [[-9.41, -1.1, 7.44], [-9.41, -3.27, 7.64], [-9.41, -3.25, 9.83], [-7.53, -2.17, 10.51], [-9.39, -1.08, 12.82], [-7.51, -2.17, 12.82], [-7.51, -2.17, 15.14], [-9.39, -3.25, 15.84], [-9.37, -3.27, 17.94], [-9.35, -1.12, 18.68], [-7.6, -2.09, 20.83], [-9.42, -0.88, 20.95], [-11.29, 2.16, 7.44], [-11.29, -0.01, 7.64], [-11.29, 0.0, 9.83], [-9.41, 1.08, 10.51], [-11.26, 2.17, 12.82], [-9.39, 1.08, 12.82], [-9.39, 1.08, 15.14], [-11.26, 0.0, 15.84], [-11.24, -0.04, 17.95], [-11.27, 2.12, 18.59], [-9.45, 1.39, 21.4], [-11.42, 2.27, 20.84], [-5.66, -1.1, 7.44], [-5.66, -3.27, 7.64], [-5.66, -3.25, 9.83], [-3.78, -2.17, 10.51], [-5.63, -1.08, 12.82], [-3.76, -2.17, 12.82], [-3.76, -2.17, 15.14], [-5.63, -3.25, 15.84], [-7.54, 6.48, 17.93], [-5.66, -1.11, 18.54], [-5.75, 7.53, 21.02], [-5.65, -0.93, 20.86], [-7.54, 2.16, 7.44], [-7.53, -0.01, 7.64], [-7.53, 0.0, 9.83], [-5.66, 1.08, 10.51], [-7.51, 2.17, 12.82], [-5.63, 1.08, 12.82], [-5.63, 1.08, 15.14], [-7.51, 0.0, 15.84], [-7.53, 0.02, 17.94], [-7.52, 2.18, 18.66], [-5.57, 1.29, 20.96], [-7.49, 2.35, 20.89], [-7.54, -4.35, 7.44], [-9.41, 3.24, 7.64], [-9.41, 3.25, 9.83], [-7.53, 4.34, 10.51], [-9.39, 5.42, 12.82], [-7.51, 4.34, 12.82], [-7.51, 4.34, 15.14], [-9.39, 3.25, 15.84], [-9.4, 3.24, 17.94], [-9.4, 5.38, 18.64], [-7.54, 4.44, 21.76], [-7.42, -4.27, 20.85], [-3.78, 2.16, 7.44], [-3.78, -0.01, 7.64], [-3.78, 0.0, 9.83], [-1.9, 1.08, 10.51], [-3.76, 2.17, 12.82], [-1.88, 1.08, 12.82], [-1.88, 1.08, 15.14], [-3.76, 0.0, 15.84], [-3.77, 0.0, 17.95], [-3.8, 2.18, 18.59], [-1.67, 1.2, 21.09], [-3.62, 2.32, 20.89], [-5.66, 5.41, 7.44], [-5.66, 3.24, 7.64], [-5.66, 3.25, 9.83], [-3.78, 4.34, 10.51], [-5.63, 5.42, 12.82], [-3.76, 4.34, 12.82], [-3.76, 4.34, 15.14], [-5.63, 3.25, 15.84], [-5.66, 3.26, 17.93], [-5.66, 5.43, 18.58], [-3.66, 4.57, 21.17], [-5.71, 5.36, 20.82], [-11.29, -4.35, 7.44], [-0.02, -0.01, 7.64], [-0.02, 0.0, 9.83], [-9.41, -5.42, 10.51], [-11.26, -4.34, 12.82], [-9.39, -5.42, 12.82], [-9.39, -5.42, 15.14], [0.0, 0.0, 15.84], [-1.89, 9.73, 17.95], [-11.26, -4.34, 18.58], [-11.09, 4.39, 21.57], [-11.07, -4.15, 20.84], [-1.9, 5.41, 7.44], [-1.9, 3.24, 7.64], [-1.9, 3.25, 9.83], [-11.29, -2.17, 10.51], [-1.88, 5.42, 12.82], [-11.26, -2.17, 12.82], [-11.26, -2.17, 15.14], [-1.88, 3.25, 15.84], [-1.89, 3.24, 17.95], [-1.89, 5.41, 18.61], [-11.27, -2.02, 21.61], [-1.77, 5.7, 20.88], [-1.9, -1.1, 7.44], [-3.78, 6.49, 7.64], [-3.78, 6.5, 9.83], [-1.9, 7.59, 10.51], [-3.76, 8.67, 12.82], [-1.88, 7.59, 12.82], [-1.88, 7.59, 15.14], [-3.76, 6.5, 15.84], [-3.76, 6.5, 17.95], [-1.9, -1.1, 18.63], [-2.0, 7.88, 21.82], [-1.99, -0.98, 20.92], [-9.83, -0.37, 32.9], [-11.68, -2.44, 32.9], [-9.25, -2.71, 32.95], [-10.32, -3.88, 31.03], [-8.18, -1.53, 31.03], [-8.69, 0.87, 31.17], [-9.73, -0.27, 29.14], [-11.78, -2.55, 29.14], [-9.25, -2.71, 29.15], [-10.27, -3.84, 27.22], [-8.18, -1.52, 27.22], [-8.67, 0.93, 27.22], [-9.75, -0.27, 25.37], [-11.74, -2.49, 25.38], [-9.24, -2.67, 25.26], [-10.35, -3.83, 23.4], [-8.43, -1.54, 23.26], [-8.64, 0.89, 23.61], [-2.69, 1.58, 32.9], [-4.55, -0.49, 32.9], [-2.12, -0.75, 32.95], [-5.07, 7.82, 31.03], [-1.05, 0.42, 31.03], [-1.56, 2.82, 31.17], [-2.6, 1.68, 29.14], [-4.65, -0.59, 29.14], [-2.12, -0.76, 29.15], [-5.07, 7.82, 27.2], [-1.09, 0.37, 27.24], [-1.55, 2.79, 27.23], [-2.68, 1.57, 25.36], [-4.64, -0.7, 25.15], [-2.16, -0.81, 25.27], [-4.29, 7.86, 23.17], [-0.94, 0.47, 23.49], [-1.57, 2.83, 23.62], [-6.82, -2.97, 32.9], [-10.56, 4.71, 32.9], [-8.13, 4.45, 32.95], [-9.2, 3.27, 31.03], [-7.06, 5.62, 31.03], [-5.69, -1.73, 31.17], [-6.73, -2.87, 29.14], [-10.66, 4.61, 29.14], [-8.13, 4.45, 29.15], [-9.14, 3.35, 27.22], [-7.13, 5.56, 27.13], [-5.67, -1.74, 27.19], [-6.75, -2.75, 25.22], [-10.51, 4.74, 25.33], [-7.97, 4.65, 24.88], [-9.28, 3.24, 23.39], [-6.64, 6.22, 23.52], [-6.02, -1.55, 23.14], [-12.83, 2.23, 32.9], [-3.42, 6.66, 32.9], [-12.26, -0.1, 32.95], [-2.06, 5.22, 31.03], [-11.19, 1.07, 31.03], [-11.69, 3.47, 31.17], [-12.73, 2.33, 29.14], [-3.52, 6.56, 29.14], [-12.26, -0.11, 29.15], [-2.06, 5.21, 27.26], [-11.19, 1.06, 27.26], [-11.66, 3.49, 27.2], [-12.81, 2.25, 25.41], [-3.47, 6.49, 25.35], [-12.25, -0.11, 25.32], [-1.87, 5.28, 23.32], [-11.22, 1.07, 23.44], [-11.69, 3.48, 23.68], [-5.69, 4.18, 32.9], [-7.55, 2.11, 32.9], [-5.12, 1.85, 32.95], [-6.19, 0.67, 31.03], [-4.05, 3.02, 31.03], [-4.56, 5.43, 31.17], [-5.6, 4.28, 29.14], [-7.65, 2.01, 29.14], [-5.12, 1.85, 29.15], [-6.14, 0.7, 27.18], [-4.11, 2.96, 27.21], [-4.59, 5.39, 27.24], [-5.53, 4.28, 25.23], [-7.58, 2.2, 25.34], [-5.1, 1.81, 25.23], [-6.21, 0.8, 23.39], [-4.0, 2.91, 23.3], [-4.35, 5.37, 23.39]], "largest_force_eV_per_A": 0.022}, "notes_on_the_results": {"warnings": ["The comparison with measurements ranked the pairs of endings by their works of separation less the learned potential's costs of cutting their faces, and wasn't repeated with this ranking."]}, "run_times": ["structure search with the learned potential PET-MAD and D3 (210 atoms): 298 s on 16 vCPUs (Intel Xeon).", "r²SCAN+rVV10 relaxation of a slab in our DFT code, 5 runs (90 to 210 atoms): 141 to 1,100 s each on 16 vCPUs (Intel Xeon).", "r²SCAN+rVV10 single point of a slab in our DFT code, 2 runs (210 atoms): 506 to 590 s each on 60 vCPUs (Intel Xeon).", "r²SCAN+rVV10 single point of a slab in our DFT code, 3 runs (90 to 120 atoms): 203 to 401 s each on 16 vCPUs (Intel Xeon).", "r²SCAN+rVV10 single points of two or three slabs that differ in their far faces, for the ranking, in our DFT code (12 to 24 atoms): 168 s on 16 vCPUs (Intel Xeon)."]}